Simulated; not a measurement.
{"formula": "GdY3(PO4)4", "space_group": "Cm", "property": "Mössbauer parameters", "of": {"nucleus": "155Gd"}, "method": {"name": "r²SCAN", "program": "dft", "known_error": "In our tests its isomer shifts missed 17 measured ones by 0.02 mm/s on average, of a range of 0.7."}, "notes": ["The parameters are for atoms at rest. Velocities are for the γ ray of 86.5 keV. The coupling is eQVzz, for the ground level's tabulated quadrupole moment Q of +1270 mb (Stone, IAEA, INDC(NDS)-0833, 2021).", "The isomer shift is against a source in SmPd₃, from the density at the nucleus by a straight line that is fitted to the measured shifts of 17 sites. Thirteen of those sites are in closely related silicides, and none is in an oxide. In our tests on three metals, Vzz was 0.4 to 1.6 times the measured one.", "Spin–orbit coupling is left out, which can move the gradients at and beside Gd. In our tests it moved some heavy elements' by next to nothing, and Bi's in Bi₂Se₃ by over half.", "The gradients are those of the magnetic state, whose order, uneven filling of the orbitals or slight distortion can give a site a gradient or an asymmetry that the structure's symmetry forbids.", "The remaining notes are on the crystal's structure and ground state.", "The gap in r²SCAN is typically 20 to 30% too narrow, by our tests.", "r²SCAN can choose the wrong magnetic order, or give one to a crystal that really has none."], "caution": "The crystal's structure or ground state is in some doubt; see the notes after the results.", "values": {"sites": {"Gd": {"isomer_shift_mm_per_s": 0.58, "quadrupole_coupling_mm_per_s": -2.39, "Vzz_1e21_V_per_m2": -5.43, "asymmetry": 0.29, "Vzz_axis": "at 76° to its shortest bond (to O)"}}}, "structure": {"cell": {"a": 9.192, "b": 6.925, "c": 9.192, "beta": 97.77}, "sites": [["Gd", "2a", -0.0001, 0, 0], ["Y", "2a", 0.1247, 0, 0.6245], ["Y", "2a", 0.4999, 0, 0.5002], ["Y", "2a", 0.6251, 0, 0.1257], ["P", "2a", 0.2513, 0, 0.2512], ["P", "2a", 0.3756, 0, 0.8737], ["P", "2a", 0.7485, 0, 0.749], ["P", "2a", 0.8742, 0, 0.3764], ["O", "2a", 0.2091, 0, 0.8808], ["O", "2a", 0.2433, 0, 0.4176], ["O", "2a", 0.383, 0, 0.7073], ["O", "2a", 0.4179, 0, 0.2433], ["O", "2a", 0.7077, 0, 0.3839], ["O", "2a", 0.7399, 0, 0.9154], ["O", "2a", 0.8813, 0, 0.2098], ["O", "2a", 0.9148, 0, 0.7402], ["O", "4b", 0.1692, 0.3255, 0.6698], ["O", "4b", 0.1726, 0.1751, 0.1724], ["O", "4b", 0.4548, 0.1733, 0.9541], ["O", "4b", 0.4542, 0.3258, 0.4552]], "relaxed_in": "r²SCAN", "starting_structure": "a guess, made by putting other elements into another crystal's structure, and relaxing or resizing it with learned potentials"}, "ground_state": {"method": "r²SCAN", "program": "dft", "energy_above_hull_meV_per_atom": 1, "magnetic_order": "ferromagnetic", "kind_of_order_is_decided_in_this_method": false}, "notes_on_the_results": {"notes": ["No hyperfine field is given, since in our tests at Eu and Gd its contact part was 3 to 8 times the whole measured field.", "The remaining notes are on the crystal's structure and ground state.", "The magnetic order is undecided, since the lowest states are too close to rank with confidence."]}, "run_times": {"this_property": ["r²SCAN single point with electric field gradients (24 atoms, 128 k-points, spin-polarised): 98 s on 16 vCPUs (Intel Xeon)."]}}